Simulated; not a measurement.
{"formula": "Ca3Ni4Ge2", "space_group": "C2/m", "property": "electric field gradients and quadrupole couplings", "method": {"name": "r²SCAN", "program": "our DFT code", "known_error": "In our tests on 74 crystals, 83 quadrupole couplings of various elements lay typically 10% from the measured ones, and within 25% four times in five, though small ones can be far off."}, "notes": ["The gradients are for atoms at rest. Vzz is the tensor's principal value of largest size. A coupling is the size of eQVzz/h, for the isotope's tabulated quadrupole moment Q (Stone, IAEA, INDC(NDS)-0833, 2021). A site's number counts its element's sites in the structure's order."], "caution": "Some of these results are doubtful; see the notes after them.", "values": {"sites": {"Ca1": {"Vzz_1e21_V_per_m2": -3.89, "asymmetry": 0.46, "Vzz_axis": "towards a neighbouring Ni", "isotope": "43Ca", "quadrupole_coupling_size_MHz": 3.84, "highest_NQR_line_MHz": 0.804}, "Ca2": {"Vzz_1e21_V_per_m2": -2.66, "asymmetry": 0.83, "Vzz_axis": "at 54° to its shortest bond (to Ni)", "isotope": "43Ca", "quadrupole_coupling_size_MHz": 2.62, "highest_NQR_line_MHz": 0.52}, "Ni1": {"Vzz_1e21_V_per_m2": -5.12, "asymmetry": 0.65, "isotope": "61Ni", "quadrupole_coupling_size_MHz": 20.0, "highest_NQR_line_MHz": 10.7}, "Ni2": {"Vzz_1e21_V_per_m2": 3.78, "asymmetry": 0.44, "isotope": "61Ni", "quadrupole_coupling_size_MHz": 14.8, "highest_NQR_line_MHz": 7.64}, "Ge": {"Vzz_1e21_V_per_m2": 11.2, "asymmetry": 0.26, "isotope": "73Ge", "quadrupole_coupling_size_MHz": 52.9, "highest_NQR_line_MHz": 8.76}}}, "structure": {"cell": {"a": 10.197, "b": 4.077, "c": 8.093, "beta": 103.13}, "sites": [["Ca", "2a", 0, 0, 0], ["Ca", "4i", 0.3799, 0, 0.6163], ["Ni", "4i", 0.0931, 0, 0.6408], ["Ni", "4i", 0.2594, 0, 0.9167], ["Ge", "4i", 0.3176, 0, 0.22]], "relaxed_in": "r²SCAN", "starting_structure": "a calculated one from the Alexandria database"}, "ground_state": {"method": "r²SCAN", "program": "our DFT code", "energy_above_hull_meV_per_atom": 18, "magnetic_order": "none"}, "notes_on_the_results": {"notes": ["The gradient at Ni1 and Ni2 is less sure than the known error says. In our repeats of gradients over 0.3 × 10²¹ V/m² that passed our other checks, our DFT code's and VASP's sizes differed by over a quarter at 17 of 48 sites of Ni and 12 of 44 of Ir, against 4% of all others.", "At Ni1, Ni2 and Ge, a coarser mesh of k-points may change the gradient by up to a quarter, or by 0.04 × 10²¹ V/m² where it is small.", "Where the asymmetry is near 1, Vzz's sign and axis say little."]}, "run_times": {"this_property": ["Our DFT code, r²SCAN single point with electric field gradients, 2 runs (9 atoms): 29 s (1,280 k-points) and 41 s (2,400 k-points) on 16 vCPUs (AMD EPYC)."]}}